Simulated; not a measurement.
{"formula": "TlScP2Se7", "space_group": "C2", "property": "spin–orbit splittings at the band edges", "method": {"name": "r²SCAN with spin–orbit coupling", "program": "dft", "known_error": "In our tests on 11 semiconductors with no atom heavier than tellurium, r²SCAN's split-off energies were typically 5% under the measured ones (in Carrier and Wei, arXiv:cond-mat/0403409), while its gaps are usually too narrow, and its spin splittings have had only one test against measurement (Sakano et al., arXiv:1205.3005)."}, "notes": ["The bands, and so the gap, were made self-consistent with spin–orbit coupling, with no atom moved.", "Coordinates of k are in the reciprocal axes of the conventional cell.", "The remaining notes are on the crystal's structure and ground state.", "The gap in r²SCAN+rVV10 is typically 20 to 30% too narrow, by our tests."], "structure": {"cell": {"a": 9.155, "b": 10.287, "c": 6.724, "beta": 100.4}, "sites": [["Tl", "2a", 0, 0, 0], ["Sc", "2b", 0, 0.5718, 0.5], ["P", "4c", 0.2021, 0.9241, 0.5873], ["Se", "2b", 0, 0.06, 0.5], ["Se", "4c", 0.1479, 0.7545, 0.7569], ["Se", "4c", 0.1557, 0.5519, 0.2024], ["Se", "4c", 0.1981, 0.3898, 0.6784]], "relaxed_in": "r²SCAN+rVV10", "starting_structure": "a guess, made by putting other elements into another crystal's structure, and relaxing or resizing it with learned potentials"}, "values": {"r²SCAN_gap_without_the_coupling_eV": 1.69, "r²SCAN_gap_with_the_coupling_eV": 1.65, "valence_top_at": "near k = (0.25, 0, −0.22)", "conduction_bottom_at": "near k = (0.04, 0, −0.18)", "valence_spin_splitting_meV": 51, "conduction_spin_splitting_meV": 25}, "ground_state": {"method": "r²SCAN+rVV10", "program": "dft", "energy_above_hull_meV_per_atom": 0, "magnetic_order": "none"}, "notes_on_the_results": {"notes": ["Without the coupling, neither edge is a threefold level that lies clear of the other bands, so no split-off energy is given.", "Spins at the valence edge: the band's two branches lie 51 meV apart, with their spins along [1 0 3]. The edge is a valley away from the k-points at which time reversal makes them meet, so it has no linear coefficient. Of such points the band comes nearest to the edge at Γ, 13 meV lower, near which its branches part by 2αk, with α of 0.32 eV Å along [3 0 2] and 0.07 across it.", "Spins at the conduction edge: the band's two branches lie 25 meV apart. The edge lies 0.165 Å⁻¹ from Γ, where time reversal makes them meet, and 15 meV lower than the band there. Near Γ they part by 2αk, with α of 0.31 eV Å along [3 0 2], 0.06 roughly along [1 0 −3], and next to nothing at right angles to both. But the edge lies in a direction in which they part far less, so it has been moved by something else, and no linear coefficient describes it."]}, "run_times": {"this_property": ["r²SCAN single point, 2 runs (11 atoms): 21 s (36 k-points) and 73 s (128 k-points) on 4 vCPUs (Intel Xeon).", "r²SCAN single point with band energies (11 atoms, 36 k-points, bands at 86 k-points): 17 s on 16 vCPUs (Intel Xeon).", "r²SCAN single point with band energies (11 atoms, 36 k-points, bands at 6 k-points): 34 s on 4 vCPUs (Intel Xeon).", "r²SCAN+SOC single point with band energies (11 atoms, 36 k-points, with a search for the band edges over many further k-points): 77 s on 16 vCPUs (Intel Xeon).", "Together these used 34 vCPU-minutes."]}}